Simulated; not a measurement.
{"material": "Pm-3m RuAl(100) on P4/nmm Ta₂Se(001)", "family": "joints between two conductors", "design": {"substrate": "Ta2Se", "film": "RuAl", "fit": 1}, "method": "One abrupt interface between two stoichiometric slabs in vacuum, at 0 K, with the film strained to the substrate. Indices are on the axes of each space group's standard setting. Each crystal was relaxed beforehand in r²SCAN+rVV10 in VASP. The learned potential PET-MAD ranked its faces and endings, and with D3 chose the arrangement, and but for magnetic metals and some other magnets set the film's thinning and inner displacements and each slab's far face, which DFT holds as they are. r²SCAN+rVV10 in our DFT code (PAW, 480 eV, dipole correction) relaxed up to 6 Å on each side of the interface, and the same atoms of each slab alone, for up to three pairs of endings. The values are those of the pair with the highest work of separation less the cost of its two cuts, which is the potential's less what the bare slabs gain in DFT.", "check_against_measurements": {"summary": "The works were compared with published values for 30 pairs. The 6 pairs of solid elements, whose values rest on estimated surface energies, were 0.27 J/m² off (root mean square), but the 24 of a metal on a carbide, nitride or boride, mostly measured as liquid drops and then raised by 28% (the median by which the solid metals' calculated surface energies exceed their liquids' measured surface tensions), were 1.3 J/m² too high on average, and their differences hardly beat predicting none (1.15 against 1.26 J/m²). The work functions of 41 faces, nearly all of elements, were 0.31 eV off, and 0.11 eV too low on average. Works between other compounds, and the distance, are unchecked. About a fifth of the library was added after this comparison: most of its magnets, ordered alloys and semimetals, every crystal of over 24 atoms, and those with Pr, Nd or a noble gas.", "properties": {"work of separation": {"bar": "missed, with an error in a change of 1.18 J/m², against a bar of 0.45 and 1.44 for predicting no change", "least_change_taken_as_resolved": "1.45 J/m²"}, "contact potential": {"bar": "missed, with an error in a change of 0.41 eV, against a bar of 0.30 and 0.82 for predicting no change", "least_change_taken_as_resolved": "0.45 eV"}}}, "warnings": ["Nothing tests how far the two crystals would react in time, or whether this interface could be grown. Other faces, endings or oxygen contents can give very different values."], "substrate": {"formula": "Ta2Se", "space_group": "P4/nmm", "lattice_lengths_A": [3.366, 3.366, 9.98], "face": "(001)", "cells_in_the_ending": 1, "outer_planes_before_relaxing": "Se, Ta at 1.2 Å, Ta at 2.8 Å", "on_the_relaxed_bare_face": "each element's outermost atom lies at a depth of 0.0 Å for Se and 1.2 Å for Ta", "bare_work_function_eV": 3.74}, "film": {"formula": "RuAl", "space_group": "Pm-3m", "lattice_lengths_A": [2.979, 2.979, 2.979], "face": "(100)", "cells_in_the_ending": 1, "outer_planes_before_relaxing": "Ru, Al at 1.5 Å, Ru at 3.0 Å", "on_the_relaxed_bare_face": "each element's outermost atom lies at a depth of 0.0 Å for Ru and 1.4 Å for Al", "note": "The lattice lengths are the unstrained crystal's, and the bare levels the strained film's.", "bare_work_function_eV": 4.42}, "fit": "5 cells of RuAl(100) on 4 of Ta₂Se(001), with [02-1] along [100], in 45.3 Å² and 88 atoms; the film is strained by +1.1% and +1.1% in the plane and −0.8% along its normal", "values": {"work_of_separation_J_per_m2": 2.21, "shortest_distance_across_A": 2.35, "contact_potential_eV": 0.67}, "standard_errors": {}, "definitions": {"work_of_separation_J_per_m2": "The energy to part the interface into two relaxed slabs, with the film still strained.", "shortest_distance_across_A": "The shortest distance between an atom of the substrate and one of the film.", "contact_potential_eV": "The film's work function less the substrate's, on the bare faces that join."}, "search": ["the learned potential PET-MAD, with D3's dispersion, relaxed 32 placings of 2 pairs of endings, and has a work of separation of 2.68 J/m² for this one", "Ta₂Se ends, before relaxing and in one cell of its face, in Se, Ta at 1.2 Å, Ta at 2.8 Å", "RuAl ends, before relaxing and in one cell of its face, in Ru, Al at 1.5 Å, Ru at 3.0 Å"], "other_endings": [], "bonding": "shortest distance across 2.35 Å (Ru–Se, the film's atom first); contacts within 1.17 times their covalent radii and 0.7 Å of both atoms' shortest: Ru–Se 19.9 per nm² at 2.35–2.57 Å", "structure": {"cell_A": [[6.733, 0.0, 0.0], [0.0, 6.733, 0.0], [0.0, 0.0, 43.2]], "symbols": "Se Ta Ta Ta Ta Se Se Ta Ta Ta Ta Se Se Ta Ta Ta Ta Se Se Ta Ta Ta Ta Se Se Ta Ta Ta Ta Se Se Ta Ta Ta Ta Se Se Ta Ta Ta Ta Se Se Ta Ta Ta Ta Se Al Ru Al Ru Al Ru Al Ru Al Ru Al Ru Al Ru Al Ru Al Ru Al Ru Al Ru Al Ru Al Ru Al Ru Al Ru Al Ru Al Ru Al Ru Al Ru Al Ru", "substrate_atoms": 48, "positions_from_the_learned_potential_A": [[6.73, 1.69, 7.06], [1.68, 6.73, 8.27], [0.0, 1.68, 9.87], [1.68, 0.0, 11.39], [0.0, 1.68, 13.02], [1.68, 0.0, 14.23], [0.0, 1.68, 17.01], [1.68, 0.0, 18.22], [0.0, 1.68, 19.85], [1.68, 6.73, 21.43], [0.02, 1.68, 23.0], [1.69, 0.01, 24.51], [6.73, 5.05, 7.06], [1.68, 3.36, 8.27], [0.0, 5.05, 9.87], [1.68, 3.37, 11.39], [0.0, 5.05, 13.02], [1.68, 3.37, 14.23], [0.0, 5.05, 17.01], [1.68, 3.37, 18.22], [0.0, 5.05, 19.85], [1.68, 3.37, 21.36], [0.01, 5.08, 23.01], [1.68, 3.37, 24.13], [3.36, 1.69, 7.06], [5.05, 6.73, 8.27], [3.37, 1.68, 9.87], [5.05, 0.0, 11.39], [3.37, 1.68, 13.02], [5.05, 0.0, 14.23], [3.37, 1.68, 17.01], [5.05, 0.0, 18.22], [3.37, 1.68, 19.85], [5.05, 6.73, 21.36], [3.35, 1.66, 23.01], [5.05, 0.0, 24.13], [3.36, 5.05, 7.06], [5.05, 3.36, 8.27], [3.37, 5.05, 9.87], [5.05, 3.37, 11.39], [3.37, 5.05, 13.02], [5.05, 3.37, 14.23], [3.37, 5.05, 17.01], [5.05, 3.37, 18.22], [3.37, 5.05, 19.85], [5.05, 3.37, 21.33], [3.34, 5.06, 23.01], [5.05, 3.37, 23.98], [0.34, 2.7, 36.14], [1.02, 4.72, 34.9], [0.35, 2.7, 33.34], [1.02, 4.72, 31.91], [0.36, 2.7, 30.44], [1.0, 4.72, 28.96], [0.39, 2.69, 27.49], [1.03, 4.77, 25.98], [1.69, 0.01, 36.14], [2.36, 2.03, 34.9], [1.69, 0.01, 33.34], [2.37, 2.03, 31.91], [1.69, 0.01, 30.44], [2.38, 2.03, 28.96], [1.69, 0.01, 27.58], [2.35, 1.97, 25.98], [4.38, 1.36, 36.14], [5.06, 3.37, 34.9], [4.39, 1.35, 33.34], [5.06, 3.37, 31.91], [4.38, 1.34, 30.44], [5.06, 3.37, 28.99], [4.37, 1.31, 27.49], [5.06, 3.38, 26.26], [5.73, 5.4, 36.14], [6.4, 0.68, 34.9], [5.73, 5.39, 33.34], [6.41, 0.68, 31.91], [5.73, 5.41, 30.44], [6.4, 0.7, 28.96], [5.75, 5.44, 27.49], [6.46, 0.67, 25.98], [3.04, 4.05, 36.14], [3.71, 6.07, 34.9], [3.04, 4.05, 33.34], [3.71, 6.07, 31.91], [3.03, 4.05, 30.44], [3.72, 6.05, 28.96], [3.0, 4.06, 27.49], [3.66, 6.08, 25.99]], "relaxed_positions_A": [[6.73, 1.69, 7.06], [1.68, 6.73, 8.27], [0.0, 1.68, 9.87], [1.68, 0.0, 11.39], [0.0, 1.68, 13.02], [1.68, 0.0, 14.23], [0.0, 1.68, 17.01], [1.68, 0.0, 18.22], [0.0, 1.68, 19.85], [1.68, 6.73, 21.43], [0.01, 1.69, 23.03], [1.69, 0.0, 24.5], [6.73, 5.05, 7.06], [1.68, 3.36, 8.27], [0.0, 5.05, 9.87], [1.68, 3.37, 11.39], [0.0, 5.05, 13.02], [1.68, 3.37, 14.23], [0.0, 5.05, 17.01], [1.68, 3.37, 18.22], [0.0, 5.05, 19.85], [1.68, 3.37, 21.37], [-0.0, 5.06, 23.03], [1.68, 3.37, 24.16], [3.36, 1.69, 7.06], [5.05, 6.73, 8.27], [3.37, 1.68, 9.87], [5.05, 0.0, 11.39], [3.37, 1.68, 13.02], [5.05, 0.0, 14.23], [3.37, 1.68, 17.01], [5.05, 0.0, 18.22], [3.37, 1.68, 19.85], [5.05, 6.73, 21.37], [3.37, 1.68, 23.04], [5.06, 0.0, 24.16], [3.36, 5.05, 7.06], [5.05, 3.36, 8.27], [3.37, 5.05, 9.87], [5.05, 3.37, 11.39], [3.37, 5.05, 13.02], [5.05, 3.37, 14.23], [3.37, 5.05, 17.01], [5.05, 3.37, 18.22], [3.37, 5.05, 19.85], [5.05, 3.37, 21.35], [3.36, 5.05, 23.04], [5.05, 3.37, 24.13], [0.34, 2.7, 36.22], [1.02, 4.72, 34.98], [0.35, 2.7, 33.42], [1.02, 4.72, 31.99], [0.36, 2.7, 30.51], [0.98, 4.72, 29.04], [0.48, 2.67, 27.55], [0.98, 4.8, 26.02], [1.69, 0.01, 36.22], [2.36, 2.03, 34.98], [1.69, 0.01, 33.42], [2.37, 2.03, 31.99], [1.69, 0.01, 30.5], [2.41, 2.03, 29.04], [1.69, 0.01, 27.64], [2.4, 1.94, 26.03], [4.38, 1.36, 36.22], [5.06, 3.37, 34.98], [4.38, 1.35, 33.42], [5.06, 3.37, 31.99], [4.39, 1.34, 30.51], [5.06, 3.37, 28.98], [4.35, 1.22, 27.55], [5.06, 3.38, 26.48], [5.73, 5.4, 36.22], [6.4, 0.68, 34.98], [5.73, 5.39, 33.42], [6.41, 0.68, 31.99], [5.73, 5.41, 30.51], [6.41, 0.72, 29.04], [5.76, 5.53, 27.55], [6.49, 0.72, 26.03], [3.04, 4.05, 36.22], [3.71, 6.07, 34.98], [3.04, 4.05, 33.42], [3.71, 6.07, 31.99], [3.02, 4.05, 30.51], [3.71, 6.03, 29.04], [2.91, 4.08, 27.55], [3.63, 6.03, 26.03]], "largest_force_eV_per_A": 0.039}, "run_times": ["structure search with the learned potential PET-MAD and D3 (88 atoms): 138 s on 16 vCPUs (AMD EPYC).", "r²SCAN+rVV10 relaxation of a slab in our DFT code, 3 runs (40 to 88 atoms): 93 to 471 s each on 16 vCPUs (Intel Xeon).", "r²SCAN+rVV10 single point of a slab in our DFT code, 3 runs (40 to 88 atoms): 94 to 254 s each on 16 vCPUs (Intel Xeon)."]}